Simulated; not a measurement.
{"formula": "Cs3RbZn2Cl8", "space_group": "P-3m1", "property": "electric field gradients and quadrupole couplings", "method": {"name": "r²SCAN+rVV10", "program": "dft", "known_error": "In our tests on 74 crystals, 83 quadrupole couplings of various elements lay typically 10% from the measured ones, and within 25% four times in five, though small ones can be far off."}, "notes": ["The gradients are for atoms at rest. Vzz is the tensor's principal value of largest size. A coupling is the size of eQVzz/h, for the isotope's tabulated quadrupole moment Q (Stone, IAEA, INDC(NDS)-0833, 2021). A site's number counts its element's sites in the structure's order.", "The remaining notes are on the crystal's structure and ground state.", "The gap of a halide in r²SCAN+rVV10 is typically 25 to 35% too narrow, by our tests."], "structure": {"cell": {"a": 7.499, "c": 9.698}, "sites": [["Cs", "1a", 0, 0, 0], ["Cs", "2d", "1/3", "2/3", 0.3735], ["Rb", "1b", 0, 0, 0.5], ["Zn", "2d", "1/3", "2/3", 0.8086], ["Cl", "2d", "1/3", "2/3", 0.0352], ["Cl", "6i", 0.175, 0.825, 0.7082]], "relaxed_in": "r²SCAN+rVV10", "starting_structure": "a calculated one from the Alexandria database"}, "values": {"sites": {"Cs1": {"Vzz_1e21_V_per_m2": -4.58, "asymmetry": 0.0, "isotope": "133Cs", "quadrupole_coupling_size_MHz": 0.38, "highest_NQR_line_MHz": 0.081}, "Cs2": {"Vzz_1e21_V_per_m2": -4.59, "asymmetry": 0.0, "isotope": "133Cs", "quadrupole_coupling_size_MHz": 0.381, "highest_NQR_line_MHz": 0.082}, "Rb": {"Vzz_1e21_V_per_m2": -3.83, "asymmetry": 0.0, "isotope": "87Rb", "quadrupole_coupling_size_MHz": 12.4, "highest_NQR_line_MHz": 6.18}, "Zn": {"Vzz_1e21_V_per_m2": -3.56, "asymmetry": 0.0, "isotope": "67Zn", "quadrupole_coupling_size_MHz": 10.5, "highest_NQR_line_MHz": 3.15}, "Cl1": {"Vzz_1e21_V_per_m2": 12.0, "asymmetry": 0.0, "Vzz_axis": "along c (towards a neighbouring Zn)", "isotope": "35Cl", "quadrupole_coupling_size_MHz": 23.8, "highest_NQR_line_MHz": 11.9}, "Cl2": {"Vzz_1e21_V_per_m2": 8.12, "asymmetry": 0.02, "Vzz_axis": "towards a neighbouring Zn", "isotope": "35Cl", "quadrupole_coupling_size_MHz": 16.0, "highest_NQR_line_MHz": 8.02}}}, "ground_state": {"method": "r²SCAN+rVV10", "program": "dft", "energy_above_hull_meV_per_atom": 55, "magnetic_order": "none"}, "notes_on_the_results": {"notes": ["By Löwdin's projections, Cl1's p orbital along the axis of Vzz holds 1.76 electrons, and the two across it 1.94 each on average; Cl2's p orbital along the axis of Vzz holds 1.83 electrons, and the two across it 1.90 each on average. These counts move charge from anions to cations, so they compare only between sites with like neighbours, and to about 0.03 electron. In our tests an imbalance of under 0.2 electron followed the gradient poorly."]}, "run_times": {"this_property": ["r²SCAN+rVV10 single point with electric field gradients (14 atoms, 100 k-points): 37 s on 4 vCPUs (Intel Xeon).", "r²SCAN+rVV10 single point (14 atoms, 100 k-points): 51 s on 4 vCPUs (Intel Xeon).", "Together these used 5.9 vCPU-minutes."]}}